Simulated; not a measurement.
{"formula": "La3PdAg2In3", "space_group": "P-62m", "property": "surface energy and work function", "of": {"face": "(0 0 0 1)", "terminations": ["La3Pd, with Ag2In3 at 2.20 Å beneath it as cut", "Ag2In3, with La3Pd at 2.20 Å beneath it as cut"]}, "method": {"name": "r²SCAN on a slab", "program": "dft", "known_error": "In our r²SCAN tests, work functions were 0.2 eV too low on average and up to 0.7 (37 faces of 16 crystals), and five elements' mean surface energies within 21% of measurement; compounds' are untested."}, "notes": ["The surface stress is rough: in our test on one face of a metal, it went from 0.8 to 1.9 N/m with the mesh and the thickness.", "The cut breaks 17.4 La–In (3.51 to 3.52 Å), 11.6 La–Ag (3.22 Å) and 5.8 Pd–In (2.87 Å) bonds per nm², for the two new faces together.", "The slab's two sides differ, so its energy and stress are their means, and any pair of numbers is in the order of the terminations.", "The slab is bare and stoichiometric. A learned potential (PET-OMat) chose its cut and starting positions, from which r²SCAN relaxed it, with its middle held. A reconstruction may have been missed, and no other thickness was tried."], "structure": {"cell": {"a": 7.732, "c": 4.404}, "sites": [["La", "3f", 0.4072, 0, 0], ["Pd", "1a", 0, 0, 0], ["Ag", "2d", "1/3", "2/3", 0.5], ["In", "3g", 0.7619, 0, 0.5]], "relaxed_in": "r²SCAN", "starting_structure": "a calculated one from the Open Quantum Materials Database", "slab": {"atoms": 27, "thickness_A": 13.2, "surface_cell": {"a": 7.73, "b": 7.73, "gamma": 120.0}}}, "values": {"mean_surface_energy_J_per_m2": 1.14, "work_function_eV": [2.72, 4.3], "mean_tensile_surface_stress_averaged_over_directions_N_per_m": 0.8, "outer_atoms_move_out_from_slab_middle_A": [{"La": -0.1, "Pd": -0.24}, {"Ag": 0.04, "In": -0.02}]}, "ground_state": {"method": "r²SCAN", "program": "dft", "energy_above_hull_meV_per_atom": 29, "magnetic_order": "none"}, "run_times": {"this_property": ["The learned potential PET-OMat, first guess at the structure, which DFT may not use (9 atoms): 10 s on 4 vCPUs (AMD EPYC).", "The learned potential PET-OMat, screening and relaxations of candidate slabs, 4 runs (at most 112 atoms): from 20 s (1 face) to 3.0 min (11 faces) on 16 vCPUs (AMD EPYC), summing to 4.7 min.", "r²SCAN relaxation in a fixed cell, 4 runs (cell with vacuum): from 17 s (27 atoms, 25 k-points, 5 steps) to 3.2 min (54 atoms, 18 k-points, 5 steps) on 16 vCPUs, summing to 5.7 min.", "r²SCAN single point, 5 runs: from 39 s (27 atoms, 49 k-points, cell with vacuum) to 2.9 min (54 atoms, 39 k-points, cell with vacuum) on 16 vCPUs, summing to 7.7 min.", "r²SCAN single point, 3 runs (9 atoms): from 46 s (735 k-points) to 2.6 min (1,105 k-points) on 4 vCPUs (Intel Xeon), summing to 5.6 min.", "Together these used 5.2 vCPU-hours.", "These runs were for 4 cuts of its faces together."]}}